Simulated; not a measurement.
{"formula": "C16H12CoN2O4", "space_group": "Cc", "property": "magnetic ground state among collinear orders", "method": {"name": "r²SCAN+rVV10", "program": "dft", "known_error": "On insulators without a U in our tests, it told rightly whether a magnet has a net moment or is an antiferromagnet in 124 of 135, missed measured ordered moments by 0.4 μB on average, and gave an order to 9 of 22 that really have none. Its competing phases and elements may have used any of our builds. Put on one zero, their energies agreed within 0.13 meV per atom in nine of ten, but about one magnetic run in fifty ended in another state."}, "notes": ["The moments are spins alone, and a site's is that within a sphere whose radius is about 0.4 of its atom's shortest bond.", "A label such as N1 counts that element's sites, in the structure's order.", "Without a U, the gap in r²SCAN+rVV10 of a compound with moments on an open d shell can be several times too narrow."], "caution": "Some of these results are doubtful; see the notes after them.", "values": {"magnetic_order": "ferromagnetic", "kind_of_order_is_decided_in_this_method": false, "net_moment_μB_per_formula_unit": 3.0, "magnetisation_T": 0.095, "site_moments_μB": {"N1": 0.03, "Co": 2.42, "O2": 0.05, "O3": 0.05}, "list_of_orders": [{"order": "spins opposed in none of the Co–Co pairs at 6.15 Å and half at 7.90 Å", "energy_meV_per_magnetic_atom": -0.5}, {"order": "parallel spins", "energy_meV_per_magnetic_atom": 0}, {"order": "spins opposed in half of the Co–Co pairs at 6.15 Å and all at 7.90 Å", "energy_meV_per_magnetic_atom": 0.0}, {"order": "spins opposed in all of the Co–Co pairs at 6.15 Å and none at 7.90 Å", "energy_meV_per_magnetic_atom": 0.0}]}, "structure": {"cell": {"a": 9.818, "b": 22.293, "c": 8.709, "beta": 129.34}, "sites": [["N", "4a", 0.0053, 0.0535, -0.0133], ["N", "4a", 0.1777, 0.3644, 0.2995], ["H", "4a", 0.0232, 0.473, 0.219], ["H", "4a", 0.1038, 0.2874, 0.8015], ["H", "4a", 0.0841, 0.3009, 0.0786], ["H", "4a", 0.1145, 0.088, 0.6558], ["H", "4a", 0.119, 0.1315, 0.148], ["H", "4a", 0.1585, 0.3579, 0.6715], ["H", "4a", 0.2547, 0.4232, 0.5258], ["H", "4a", 0.3322, 0.0797, 0.4698], ["H", "4a", 0.3373, 0.0918, 0.0136], ["H", "4a", 0.4081, 0.4717, 0.8477], ["H", "4a", 0.4528, 0.2966, 0.9469], ["H", "4a", 0.4808, 0.2688, 0.703], ["Co", "4a", 0.3198, 0.4027, 0.2336], ["C", "4a", 0.0156, 0.244, 0.5337], ["C", "4a", 0.0436, 0.2484, 0.7054], ["C", "4a", 0.041, 0.2732, 0.2805], ["C", "4a", 0.0651, 0.2874, 0.453], ["C", "4a", 0.0955, 0.4429, 0.882], ["C", "4a", 0.0985, 0.3121, 0.2091], ["C", "4a", 0.1223, 0.0394, 0.6609], ["C", "4a", 0.1232, 0.0829, 0.1592], ["C", "4a", 0.1412, 0.3433, 0.5413], ["C", "4a", 0.1955, 0.3797, 0.4613], ["C", "4a", 0.244, -0.0095, 0.3409], ["C", "4a", 0.2416, 0.0534, 0.3365], ["C", "4a", 0.361, 0.0438, 0.0228], ["C", "4a", 0.4887, 0.3003, 0.2716], ["C", "4a", 0.4912, 0.0203, 0.2004], ["C", "4a", 0.5059, 0.5067, 0.4894], ["O", "4a", 0.0672, 0.3884, 0.8803], ["O", "4a", 0.2174, 0.4705, 0.045], ["O", "4a", 0.422, 0.3475, 0.1603], ["O", "4a", 0.5057, 0.2944, 0.4248]], "relaxed_in": "r²SCAN+rVV10", "starting_structure": "a measured one from the Crystallography Open Database"}, "ground_state": {"method": "r²SCAN+rVV10", "program": "dft", "energy_above_hull_meV_per_atom": 224}, "notes_on_the_results": {"notes": ["By their coarse meshes of k-points, the list's energies can be several meV off.", "The lowest orders that were compared lie within 1 meV per magnetic atom of each other, so in this method the crystal would order only below about 10 K, if at all, unless other pairs of spins couple more strongly.", "The crystal's relaxation moved far from the starting structure.", "Its volume ends 7% smaller and its cell's a ends 16% shorter than in the measured structure from which it began.", "The magnetic order is undecided, since the lowest states are too close to rank with confidence. One of them has opposed spins and no net moment, and the values are for another.", "This is the lowest state found from 15 collinear starts. The list's distances and energies, per Co, are from rougher runs with fewer k-points, on the structure relaxed from parallel spins. With the full k-points, and relaxed only where that promised a gain, the best other state lies 0.3 meV per Co higher. The gap depends on the order: in r²SCAN+rVV10 and on the same k-points, another state, with opposed spins and no net moment, has a gap that is 0.17 eV wider. The list leaves out further states, from 0.0 up."]}}